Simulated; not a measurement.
{"formula": "GaAlO3", "space_group": "R32", "property": "second-order optical susceptibility", "method": {"name": "r²SCAN perturbation theory to third order, for the electrons at low frequency with the ions held", "program": "The DFT code, with our own scripts for the figures over directions", "known_error": "In our tests on 17 crystals with gaps over 1.5 eV in r²SCAN, a main entry was typically 15% from the one measured with infrared light and at worst 3 times it, in NaNO₂, and small entries were far rougher."}, "notes": ["The response has local fields but no excitons, and keeps r²SCAN's own gap, which is about 5.0 eV on its k-mesh, though a mesh can miss the band edges.", "d is half of χ⁽²⁾, in Voigt's notation with x along a and z along c. Symmetry, and Kleinman's at low frequency, gives the entries that aren't listed, and all change sign in the inverted crystal.", "A powder's d is Kurtz and Perry's root mean square over orientations, which ignores phase matching. The largest d is a size, without its sign.", "Miller's ratio is the powder's d over the cube of the mean linear susceptibility.", "The remaining notes are on the crystal's structure and ground state.", "The gap in r²SCAN is typically 20 to 30% too narrow, by our tests."], "values": {"powder_d_pm_per_V": 0.29, "largest_d_with_pump_and_harmonic_polarised_alike_pm_per_V": 0.42, "light_polarised_for_that_d": "along a", "d_pm_per_V": {"d11": -0.42}, "refractive_indices_for_light_polarised": {"across c": 1.879, "along c": 1.856}, "miller_ratio_pm_per_V": 0.018}, "structure": {"cell": {"a": 4.876, "c": 13.212}, "sites": [["Ga", "6c", 0, 0, 0.1043], ["Al", "6c", 0, 0, 0.3971], ["O", "9d", 0.3165, 0, 0], ["O", "9e", 0.7055, 0, 0.5]], "relaxed_in": "r²SCAN", "starting_structure": "an ordered model of a disordered alloy, made by putting other elements into a structure from the Materials Project or the Crystallography Open Database and relaxing it with the learned potential PET-OMat"}, "ground_state": {"method": "r²SCAN", "program": "dft", "energy_above_hull_meV_per_atom": 20, "magnetic_order": "none"}, "run_times": {"this_property": ["r²SCAN DFPT Raman tensors and χ⁽²⁾ with their ground state (10 atoms, 4×4×4 k-mesh, further k-points of its own for the field's response): 16 s on 16 vCPUs (AMD EPYC)."]}}